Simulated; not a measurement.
{"formula": "Tl2SbF5", "space_group": "Cmcm", "property": "effective masses", "method": {"name": "r²SCAN+rVV10 without spin–orbit coupling or phonons, as the bare bands' conductivity masses, averaged over each edge's carriers at 300 K", "program": "The DFT code and BoltzTraP2 26.3.1", "known_error": "In our tests against HSE06 with spin–orbit coupling, r²SCAN's mean masses were 8% off for the electrons of 12 semiconductors and 13% off for the holes of nine, which were mostly too light."}, "notes": ["The layers lie in the ac plane.", "A carrier's mass is the harmonic mean over directions.", "The distance to the next band is the least at one k-point, among the states within 0.1 eV of the edge.", "Spin–orbit coupling on its heavy atoms can change the masses markedly.", "Coordinates of k are in the reciprocal axes of the conventional cell.", "The remaining notes are on the crystal's structure and ground state.", "Without spin–orbit coupling, the gap in r²SCAN+rVV10 of a halide of Tl or Pb is typically about 10% too narrow.", "With spin–orbit coupling a gap in r²SCAN+rVV10 is usually too narrow, so it needn't be nearer the real one than the gap without."], "structure": {"cell": {"a": 6.388, "b": 13.407, "c": 6.68}, "sites": [["Tl", "4c", 0, 0.0623, 0.25], ["Tl", "4c", 0, 0.7449, 0.25], ["Sb", "4c", 0, 0.4111, 0.25], ["F", "4c", 0, 0.2639, 0.25], ["F", "16h", 0.2294, 0.38, 0.0359]], "relaxed_in": "r²SCAN+rVV10", "starting_structure": "a calculated one from the Materials Project"}, "values": {"electron_mass_mₑ": 0.54, "electron_masses_by_direction_mₑ": {"along a": 0.32, "along c": 0.58, "along b": 1.4}, "electron_mass_within_layers_mₑ": 0.41, "electron_density_of_states_mass_mₑ": 0.7, "effective_density_of_conduction_states_at_300_K_per_cm3": 1.5e+19, "conduction_bottom_at": "zone-boundary point k = (0, 1, 0)", "distance_to_the_next_conduction_band_eV": 0.14, "hole_mass_mₑ": 1.9, "hole_masses_by_direction_mₑ": {"along a": 1.1, "along b": 2.7, "along c": 3.2}, "hole_mass_within_layers_mₑ": 1.6, "hole_density_of_states_mass_mₑ": 2.0, "effective_density_of_valence_states_at_300_K_per_cm3": 7.1e+19, "valence_top_at": "Γ", "distance_to_the_next_valence_band_eV": 0.18}, "ground_state": {"method": "r²SCAN+rVV10", "program": "dft", "energy_above_hull_meV_per_atom": 0, "magnetic_order": "none"}, "run_times": {"this_property": ["r²SCAN+rVV10 single point with band energies, 6 runs (16 atoms, 36 k-points): from 8 s (bands at 40 k-points) to 22 s (bands at 164 k-points) on 16 vCPUs, summing to 70 s.", "BoltzTraP2, band interpolation and Boltzmann transport (16 atoms, 4 bands, 628 irreducible k-points): 13 s on 4 vCPUs (AMD EPYC).", "Together these used 20 vCPU-minutes."]}}